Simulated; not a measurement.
{"material": "monolayer WS₂ on Sb(01-12)", "family": "contacts to monolayer semiconductors", "design": {"channel": "WS2", "contact": "Sb", "face": "(01-12)"}, "system": "monolayer WS₂ on Sb(01-12)", "channel": "WS₂", "contact": "Sb", "contact_structure": "arsenic type", "contact_face": "(01-12)", "method": "One unstrained sheet on a slab of the contact, relaxed in r²SCAN+rVV10 by our DFT code, with 0.1 eV of Gaussian smearing, from a structure that the learned potential PET-MAD had chosen and relaxed. The free sheet's HSE06 band edges, with spin–orbit shifts from r²SCAN in VASP, are placed by the electrostatic potential at the sheet's innermost atoms. The values are the cells' weighted mean.", "check_against_measurements": {"summary": "Against published spectra of 18 monolayers on clean conductors (such as those of Bruix et al.), hole barriers were 0.20 eV off (root mean square, and 0.64 at worst), and the change from one channel to another 0.13 eV off, while three monolayer transistors' electron barriers (Xing et al. and Liu et al.) were 0.16 to 0.63 eV under the calculated ones. The change from one contact to another is much less sure: in those spectra it was 0.23 eV off, no better than predicting no change (0.20), and in devices, mostly of thicker flakes that were calculated as one sheet, it was 0.34 eV off against 0.42, a gain that rests on one laboratory's series, with only 5 of 14 large calculated changes measured at half their size or more. One more measured contact gave no result, as its relaxation didn't settle. A later comparison, with one spectrum each of MoSSe, WSSe, PtTe₂, phosphorene, arsenene and PbI₂ (such as that of Sakano et al.), was worse: their hole barriers were 0.38 eV off (0.73 for phosphorene), and a change of channel 0.41 eV, against 0.73 for predicting none. Beyond those, only the dichalcogenides of Mo and W, PtSe₂, InSe and GaSe were compared. The other properties, the metallic compounds and most of the other contacts weren't.", "properties": {"electron barrier": {"bar": "missed, with an error of 0.23 eV in a change of contact in spectra, against 0.20 for predicting no change, though it met the bar in devices and, over all the spectra, for a change of channel", "least_change_taken_as_resolved": "0.45 eV"}, "hole barrier": {"bar": "missed, with an error of 0.23 eV in a change of contact in spectra, against 0.20 for predicting no change, though it met the bar in devices and, over all the spectra, for a change of channel", "least_change_taken_as_resolved": "0.45 eV"}}, "failed": {"a barrier's change between two contacts, against spectra": "an error in a change of 0.23 eV, against a bar of 0.40 and 0.20 for predicting no change, though it beat that against devices"}}, "limits": "This is an ideal, clean and static contact to an undoped sheet, unlike a metal that is evaporated straight onto one. The free sheet's edges are moved rigidly, which leaves out the contact's screening of the gap and the mixing of their states. Barriers read from transistors can be far lower. Only pure Fe, Co and Ni have spin, and no charge density wave is looked for, though a contact's free top layer can relax into one. The sheet can shift one thin slab's work function by up to about 0.3 eV.", "definitions": "The electron barrier is the sheet's conduction edge less the Fermi level, and the hole barrier the Fermi level less its valence edge. The spacing is between the two facing planes of atoms. The work of separation parts the two without letting either relax.", "free_sheet": {"structure": "2H", "lattice_A": [3.17, 3.17], "ionisation_energy_eV": 5.89, "electron_affinity_eV": 3.823}, "values": {"electron_barrier_eV": 0.467, "hole_barrier_eV": 1.6, "work_function_of_slab_underside_eV": 4.149, "vacuum_level_change_on_adding_sheet_eV": 0.156, "rigid_work_of_separation_J_per_m2": 0.34, "spacing_between_outer_planes_A": 3.4}, "cells": [{"contact_thickness": "8 planes", "contact_strains": [0.0143, -0.0158], "area_A2": 156.6, "weight": 0.5, "values": {"electron_barrier_eV": 0.312, "hole_barrier_eV": 1.754, "work_function_of_slab_underside_eV": 4.003, "vacuum_level_change_on_adding_sheet_eV": 0.145, "rigid_work_of_separation_J_per_m2": 0.324, "spacing_between_outer_planes_A": 3.382}, "largest_force_eV_per_A": 0.04, "structure_from_learned_potential": {"cell_A": [[-6.339, 0.0, 0.0], [-1.585, -24.704, 0.0], [0.0, 0.0, 29.71]], "symbols": ["W", "S", "S", "W", "S", "S", "W", "S", "S", "W", "S", "S", "W", "S", "S", "W", "S", "S", "W", "S", "S", "W", "S", "S", "W", "S", "S", "W", "S", "S", "W", "S", "S", "W", "S", "S", "W", "S", "S", "W", "S", "S", "W", "S", "S", "W", "S", "S", "W", "S", "S", "W", "S", "S", "Sb", "Sb", "Sb", "Sb", "Sb", "Sb", "Sb", "Sb", "Sb", "Sb", "Sb", "Sb", "Sb", "Sb", "Sb", "Sb", "Sb", "Sb", "Sb", "Sb", "Sb", "Sb", "Sb", "Sb", "Sb", "Sb", "Sb", "Sb", "Sb", "Sb", "Sb", "Sb", "Sb", "Sb", "Sb", "Sb", "Sb", "Sb", "Sb", "Sb", "Sb", "Sb", "Sb", "Sb", "Sb", "Sb", "Sb", "Sb", "Sb", "Sb", "Sb", "Sb", "Sb", "Sb", "Sb", "Sb", "Sb", "Sb", "Sb", "Sb", "Sb", "Sb", "Sb", "Sb"], "positions_A": [[-11.495, -22.029, 21.033], [-11.496, -20.187, 22.58], [-11.498, -20.205, 19.46], [-8.326, -22.028, 21.034], [-8.328, -20.188, 22.581], [-8.329, -20.207, 19.459], [-9.911, -19.279, 21.016], [-9.91, -17.457, 22.584], [-9.905, -17.442, 19.458], [-11.493, -16.535, 21.027], [-11.495, -14.725, 22.615], [-11.497, -14.682, 19.492], [-6.744, -19.28, 21.016], [-6.74, -17.457, 22.583], [-6.737, -17.442, 19.46], [-8.326, -16.534, 21.029], [-8.326, -14.725, 22.616], [-8.327, -14.682, 19.493], [-9.911, -13.788, 21.068], [-9.908, -11.983, 22.661], [-9.903, -11.934, 19.539], [-11.49, -11.043, 21.114], [-11.492, -9.23, 22.698], [-11.492, -9.198, 19.575], [-6.741, -13.79, 21.069], [-6.737, -11.983, 22.66], [-6.735, -11.935, 19.541], [-8.322, -11.044, 21.115], [-8.322, -9.23, 22.698], [-8.322, -9.2, 19.576], [-9.908, -8.301, 21.145], [-9.906, -6.47, 22.709], [-9.905, -6.473, 19.589], [-11.491, -5.555, 21.147], [-11.492, -3.711, 22.693], [-11.491, -3.743, 19.568], [-6.737, -8.301, 21.145], [-6.737, -6.47, 22.71], [-6.733, -6.471, 19.59], [-8.321, -5.556, 21.146], [-8.323, -3.711, 22.692], [-8.321, -3.743, 19.568], [-9.909, -2.815, 21.119], [-9.909, -0.959, 22.652], [-9.91, -1.008, 19.532], [-6.738, -2.814, 21.121], [-6.74, -0.959, 22.653], [-6.738, -1.009, 19.533], [-8.325, -0.068, 21.076], [-8.325, 1.784, 22.608], [-8.323, 1.738, 19.481], [-5.156, -0.067, 21.077], [-5.155, 1.785, 22.608], [-5.153, 1.74, 19.483], [-3.494, -3.231, 16.149], [-0.129, -0.141, 16.149], [-3.891, -9.407, 16.154], [-0.537, -6.322, 16.149], [-4.29, -15.589, 16.153], [-0.929, -12.494, 16.151], [-4.68, -21.762, 16.146], [-1.312, -18.665, 16.151], [-0.988, -9.594, 16.144], [-3.968, -6.506, 16.144], [-1.378, -15.768, 16.143], [-4.359, -12.69, 16.139], [-1.774, -21.948, 16.142], [-4.744, -18.867, 16.139], [-0.594, -3.423, 16.146], [-3.557, -0.33, 16.144], [-3.318, -0.136, 13.275], [-1.535, -21.752, 13.275], [-3.714, -6.312, 13.275], [-0.346, -3.224, 13.275], [-4.11, -12.488, 13.275], [-0.742, -9.4, 13.275], [-4.506, -18.664, 13.275], [-1.138, -15.576, 13.275], [-0.779, -6.527, 13.276], [-3.751, -3.439, 13.276], [-1.175, -12.703, 13.276], [-4.147, -9.615, 13.276], [-1.572, -18.879, 13.276], [-4.543, -15.791, 13.276], [-0.383, -0.351, 13.276], [-4.939, -21.967, 13.276], [-4.852, -21.888, 9.864], [-1.484, -18.8, 9.864], [-3.664, -3.359, 9.864], [-0.296, -0.271, 9.864], [-4.06, -9.535, 9.864], [-0.692, -6.447, 9.864], [-4.456, -15.712, 9.864], [-1.088, -12.624, 9.864], [-0.729, -3.575, 9.854], [-3.7, -0.487, 9.854], [-1.125, -9.751, 9.854], [-4.097, -6.663, 9.854], [-1.521, -15.927, 9.854], [-4.493, -12.839, 9.854], [-1.918, -22.103, 9.854], [-4.889, -19.015, 9.854], [-4.802, -18.935, 7.004], [-1.434, -15.847, 7.004], [-3.614, -0.407, 7.004], [-1.831, -22.023, 7.004], [-4.01, -6.583, 7.004], [-0.642, -3.495, 7.004], [-4.406, -12.759, 7.004], [-1.038, -9.671, 7.004], [-0.679, -0.622, 7.0], [-5.235, -22.239, 7.0], [-1.075, -6.799, 7.0], [-4.046, -3.71, 7.0], [-1.471, -12.975, 7.0], [-4.443, -9.887, 7.0], [-1.868, -19.151, 7.0], [-4.839, -16.063, 7.0]]}, "structure_after_dft": {"cell_A": [[-6.339, 0.0, 0.0], [-1.585, -24.704, 0.0], [0.0, 0.0, 29.71]], "symbols": ["W", "S", "S", "W", "S", "S", "W", "S", "S", "W", "S", "S", "W", "S", "S", "W", "S", "S", "W", "S", "S", "W", "S", "S", "W", "S", "S", "W", "S", "S", "W", "S", "S", "W", "S", "S", "W", "S", "S", "W", "S", "S", "W", "S", "S", "W", "S", "S", "W", "S", "S", "W", "S", "S", "Sb", "Sb", "Sb", "Sb", "Sb", "Sb", "Sb", "Sb", "Sb", "Sb", "Sb", "Sb", "Sb", "Sb", "Sb", "Sb", "Sb", "Sb", "Sb", "Sb", "Sb", "Sb", "Sb", "Sb", "Sb", "Sb", "Sb", "Sb", "Sb", "Sb", "Sb", "Sb", "Sb", "Sb", "Sb", "Sb", "Sb", "Sb", "Sb", "Sb", "Sb", "Sb", "Sb", "Sb", "Sb", "Sb", "Sb", "Sb", "Sb", "Sb", "Sb", "Sb", "Sb", "Sb", "Sb", "Sb", "Sb", "Sb", "Sb", "Sb", "Sb", "Sb", "Sb", "Sb"], "positions_A": [[-11.489, -22.026, 21.071], [-11.492, -20.185, 22.617], [-11.493, -20.201, 19.494], [-8.319, -22.028, 21.074], [-8.321, -20.185, 22.618], [-8.324, -20.209, 19.491], [-9.906, -19.278, 21.052], [-9.902, -17.46, 22.624], [-9.904, -17.435, 19.494], [-11.487, -16.528, 21.074], [-11.49, -14.73, 22.674], [-11.497, -14.664, 19.551], [-6.738, -19.277, 21.051], [-6.735, -17.458, 22.625], [-6.73, -17.43, 19.499], [-8.319, -16.529, 21.07], [-8.324, -14.732, 22.672], [-8.321, -14.666, 19.542], [-9.907, -13.784, 21.128], [-9.902, -11.99, 22.736], [-9.903, -11.919, 19.605], [-11.487, -11.039, 21.198], [-11.487, -9.233, 22.793], [-11.498, -9.189, 19.663], [-6.738, -13.782, 21.136], [-6.734, -11.987, 22.742], [-6.729, -11.918, 19.621], [-8.318, -11.04, 21.195], [-8.324, -9.234, 22.79], [-8.317, -9.189, 19.661], [-9.907, -8.299, 21.233], [-9.904, -6.471, 22.804], [-9.904, -6.47, 19.673], [-11.488, -5.556, 21.24], [-11.486, -3.704, 22.777], [-11.495, -3.752, 19.644], [-6.736, -8.299, 21.246], [-6.734, -6.466, 22.811], [-6.733, -6.473, 19.693], [-8.319, -5.556, 21.241], [-8.324, -3.704, 22.777], [-8.315, -3.752, 19.649], [-9.906, -2.814, 21.192], [-9.907, -0.95, 22.712], [-9.905, -1.018, 19.586], [-6.735, -2.816, 21.204], [-6.734, -0.947, 22.719], [-6.738, -1.028, 19.598], [-8.32, -0.07, 21.132], [-8.321, 1.791, 22.652], [-8.318, 1.729, 19.526], [-5.152, -0.069, 21.128], [-5.149, 1.791, 22.65], [-5.15, 1.733, 19.519], [-3.484, -3.224, 16.211], [-0.115, -0.122, 16.196], [-3.868, -9.412, 16.212], [-0.53, -6.315, 16.191], [-4.268, -15.592, 16.203], [-0.932, -12.51, 16.197], [-4.677, -21.757, 16.202], [-1.31, -18.67, 16.202], [-1.01, -9.641, 15.943], [-3.999, -6.545, 15.941], [-1.408, -15.811, 15.936], [-4.402, -12.728, 15.941], [-1.814, -21.97, 15.937], [-4.785, -18.894, 15.935], [-0.624, -3.447, 15.943], [-3.59, -0.359, 15.936], [-3.318, -0.136, 13.079], [-1.535, -21.752, 13.079], [-3.714, -6.312, 13.079], [-0.346, -3.224, 13.079], [-4.11, -12.488, 13.079], [-0.742, -9.4, 13.079], [-4.506, -18.664, 13.079], [-1.138, -15.576, 13.079], [-0.779, -6.527, 13.319], [-3.751, -3.439, 13.319], [-1.175, -12.703, 13.319], [-4.147, -9.615, 13.319], [-1.572, -18.879, 13.319], [-4.543, -15.791, 13.319], [-0.383, -0.351, 13.319], [-4.939, -21.967, 13.319], [-4.852, -21.888, 9.972], [-1.484, -18.8, 9.972], [-3.664, -3.359, 9.972], [-0.296, -0.271, 9.972], [-4.06, -9.535, 9.972], [-0.692, -6.447, 9.972], [-4.456, -15.712, 9.972], [-1.088, -12.624, 9.972], [-0.729, -3.575, 9.716], [-3.7, -0.487, 9.716], [-1.125, -9.751, 9.716], [-4.097, -6.663, 9.716], [-1.521, -15.927, 9.716], [-4.493, -12.839, 9.716], [-1.918, -22.103, 9.716], [-4.889, -19.015, 9.716], [-4.802, -18.935, 6.83], [-1.434, -15.847, 6.83], [-3.614, -0.407, 6.83], [-1.831, -22.023, 6.83], [-4.01, -6.583, 6.83], [-0.642, -3.495, 6.83], [-4.406, -12.759, 6.83], [-1.038, -9.671, 6.83], [-0.679, -0.622, 7.108], [-5.235, -22.239, 7.108], [-1.075, -6.799, 7.108], [-4.046, -3.71, 7.108], [-1.471, -12.975, 7.108], [-4.443, -9.887, 7.108], [-1.868, -19.151, 7.108], [-4.839, -16.063, 7.108]]}}, {"contact_thickness": "10 planes", "contact_strains": [0.0143, -0.0158], "area_A2": 156.6, "weight": 0.5, "values": {"electron_barrier_eV": 0.621, "hole_barrier_eV": 1.445, "work_function_of_slab_underside_eV": 4.296, "vacuum_level_change_on_adding_sheet_eV": 0.166, "rigid_work_of_separation_J_per_m2": 0.356, "spacing_between_outer_planes_A": 3.418}, "largest_force_eV_per_A": 0.007, "structure_from_learned_potential": {"cell_A": [[-6.339, 0.0, 0.0], [-1.585, -24.704, 0.0], [0.0, 0.0, 32.795]], "symbols": ["W", "S", "S", "W", "S", "S", "W", "S", "S", "W", "S", "S", "W", "S", "S", "W", "S", "S", "W", "S", "S", "W", "S", "S", "W", "S", "S", "W", "S", "S", "W", "S", "S", "W", "S", "S", "W", "S", "S", "W", "S", "S", "W", "S", "S", "W", "S", "S", "W", "S", "S", "W", "S", "S", "Sb", "Sb", "Sb", "Sb", "Sb", "Sb", "Sb", "Sb", "Sb", "Sb", "Sb", "Sb", "Sb", "Sb", "Sb", "Sb", "Sb", "Sb", "Sb", "Sb", "Sb", "Sb", "Sb", "Sb", "Sb", "Sb", "Sb", "Sb", "Sb", "Sb", "Sb", "Sb", "Sb", "Sb", "Sb", "Sb", "Sb", "Sb", "Sb", "Sb", "Sb", "Sb", "Sb", "Sb", "Sb", "Sb", "Sb", "Sb", "Sb", "Sb", "Sb", "Sb", "Sb", "Sb", "Sb", "Sb", "Sb", "Sb", "Sb", "Sb", "Sb", "Sb", "Sb", "Sb", "Sb", "Sb", "Sb", "Sb", "Sb", "Sb", "Sb", "Sb", "Sb", "Sb", "Sb", "Sb", "Sb", "Sb", "Sb", "Sb"], "positions_A": [[-11.503, -22.044, 24.128], [-11.505, -20.202, 25.675], [-11.507, -20.22, 22.555], [-8.334, -22.043, 24.127], [-8.336, -20.203, 25.676], [-8.337, -20.223, 22.551], [-9.92, -19.295, 24.109], [-9.918, -17.472, 25.677], [-9.914, -17.458, 22.549], [-11.501, -16.55, 24.12], [-11.503, -14.739, 25.706], [-11.506, -14.7, 22.583], [-6.752, -19.296, 24.11], [-6.748, -17.471, 25.677], [-6.746, -17.458, 22.554], [-8.334, -16.55, 24.12], [-8.335, -14.739, 25.706], [-8.334, -14.7, 22.582], [-9.919, -13.804, 24.156], [-9.916, -11.997, 25.748], [-9.911, -11.951, 22.624], [-11.498, -11.059, 24.199], [-11.499, -9.245, 25.783], [-11.5, -9.214, 22.659], [-6.75, -13.805, 24.158], [-6.745, -11.996, 25.749], [-6.743, -11.953, 22.63], [-8.33, -11.059, 24.2], [-8.331, -9.244, 25.783], [-8.328, -9.215, 22.661], [-9.916, -8.316, 24.228], [-9.914, -6.486, 25.793], [-9.912, -6.486, 22.673], [-11.498, -5.57, 24.231], [-11.5, -3.728, 25.781], [-11.499, -3.754, 22.654], [-6.745, -8.317, 24.23], [-6.744, -6.486, 25.795], [-6.742, -6.486, 22.676], [-8.33, -5.571, 24.232], [-8.331, -3.728, 25.78], [-8.329, -3.755, 22.657], [-9.917, -2.829, 24.208], [-9.918, -0.975, 25.744], [-9.918, -1.02, 22.624], [-6.745, -2.83, 24.21], [-6.748, -0.975, 25.745], [-6.747, -1.022, 22.625], [-8.333, -0.082, 24.169], [-8.334, 1.768, 25.702], [-8.332, 1.724, 22.575], [-5.164, -0.081, 24.169], [-5.164, 1.769, 25.702], [-5.161, 1.727, 22.576], [-3.488, -3.224, 19.254], [-0.118, -0.129, 19.254], [-3.883, -9.398, 19.264], [-0.525, -6.312, 19.25], [-4.272, -15.58, 19.259], [-0.917, -12.485, 19.252], [-4.663, -21.754, 19.25], [-1.3, -18.656, 19.258], [-1.004, -9.6, 19.216], [-3.983, -6.513, 19.219], [-1.388, -15.773, 19.216], [-4.369, -12.695, 19.21], [-1.782, -21.952, 19.215], [-4.755, -18.871, 19.209], [-0.609, -3.43, 19.219], [-3.574, -0.336, 19.219], [-3.318, -0.136, 16.287], [-1.535, -21.752, 16.287], [-3.714, -6.312, 16.287], [-0.346, -3.224, 16.287], [-4.11, -12.488, 16.287], [-0.742, -9.4, 16.287], [-4.506, -18.664, 16.287], [-1.138, -15.576, 16.287], [-0.779, -6.527, 16.299], [-3.751, -3.439, 16.299], [-1.175, -12.703, 16.299], [-4.147, -9.615, 16.299], [-1.572, -18.879, 16.299], [-4.543, -15.791, 16.299], [-0.383, -0.351, 16.299], [-4.939, -21.967, 16.299], [-4.852, -21.888, 13.162], [-1.484, -18.8, 13.162], [-3.664, -3.359, 13.162], [-0.296, -0.271, 13.162], [-4.06, -9.535, 13.162], [-0.692, -6.447, 13.162], [-4.456, -15.712, 13.162], [-1.088, -12.624, 13.162], [-0.729, -3.575, 13.102], [-3.7, -0.487, 13.102], [-1.125, -9.751, 13.102], [-4.097, -6.663, 13.102], [-1.521, -15.927, 13.102], [-4.493, -12.839, 13.102], [-1.918, -22.103, 13.102], [-4.889, -19.015, 13.102], [-4.802, -18.935, 9.966], [-1.434, -15.847, 9.966], [-3.614, -0.407, 9.966], [-1.831, -22.023, 9.966], [-4.01, -6.583, 9.966], [-0.642, -3.495, 9.966], [-4.406, -12.759, 9.966], [-1.038, -9.671, 9.966], [-0.679, -0.622, 9.97], [-5.235, -22.239, 9.97], [-1.075, -6.799, 9.97], [-4.046, -3.71, 9.97], [-1.471, -12.975, 9.97], [-4.443, -9.887, 9.97], [-1.868, -19.151, 9.97], [-4.839, -16.063, 9.97], [-4.752, -15.983, 7.052], [-1.384, -12.895, 7.052], [-5.148, -22.159, 7.052], [-1.78, -19.071, 7.052], [-3.96, -3.631, 7.052], [-0.592, -0.543, 7.052], [-4.356, -9.807, 7.052], [-0.988, -6.719, 7.052], [-2.214, -22.374, 7.0], [-5.185, -19.286, 7.0], [-1.025, -3.846, 7.0], [-3.996, -0.758, 7.0], [-1.421, -10.022, 7.0], [-4.393, -6.934, 7.0], [-1.817, -16.198, 7.0], [-4.789, -13.11, 7.0]]}, "structure_after_dft": {"cell_A": [[-6.339, 0.0, 0.0], [-1.585, -24.704, 0.0], [0.0, 0.0, 32.795]], "symbols": ["W", "S", "S", "W", "S", "S", "W", "S", "S", "W", "S", "S", "W", "S", "S", "W", "S", "S", "W", "S", "S", "W", "S", "S", "W", "S", "S", "W", "S", "S", "W", "S", "S", "W", "S", "S", "W", "S", "S", "W", "S", "S", "W", "S", "S", "W", "S", "S", "W", "S", "S", "W", "S", "S", "Sb", "Sb", "Sb", "Sb", "Sb", "Sb", "Sb", "Sb", "Sb", "Sb", "Sb", "Sb", "Sb", "Sb", "Sb", "Sb", "Sb", "Sb", "Sb", "Sb", "Sb", "Sb", "Sb", "Sb", "Sb", "Sb", "Sb", "Sb", "Sb", "Sb", "Sb", "Sb", "Sb", "Sb", "Sb", "Sb", "Sb", "Sb", "Sb", "Sb", "Sb", "Sb", "Sb", "Sb", "Sb", "Sb", "Sb", "Sb", "Sb", "Sb", "Sb", "Sb", "Sb", "Sb", "Sb", "Sb", "Sb", "Sb", "Sb", "Sb", "Sb", "Sb", "Sb", "Sb", "Sb", "Sb", "Sb", "Sb", "Sb", "Sb", "Sb", "Sb", "Sb", "Sb", "Sb", "Sb", "Sb", "Sb", "Sb", "Sb"], "positions_A": [[-11.499, -22.042, 24.132], [-11.501, -20.2, 25.677], [-11.504, -20.22, 22.555], [-8.33, -22.043, 24.128], [-8.332, -20.201, 25.675], [-8.333, -20.22, 22.547], [-9.916, -19.293, 24.109], [-9.912, -17.473, 25.68], [-9.913, -17.449, 22.55], [-11.498, -16.544, 24.129], [-11.5, -14.743, 25.726], [-11.506, -14.685, 22.601], [-6.748, -19.292, 24.111], [-6.745, -17.472, 25.682], [-6.74, -17.449, 22.556], [-8.328, -16.545, 24.126], [-8.334, -14.744, 25.724], [-8.332, -14.683, 22.596], [-9.918, -13.799, 24.179], [-9.913, -12.002, 25.784], [-9.912, -11.936, 22.654], [-11.498, -11.055, 24.241], [-11.5, -9.248, 25.835], [-11.505, -9.206, 22.704], [-6.748, -13.798, 24.185], [-6.743, -12.0, 25.788], [-6.741, -11.938, 22.665], [-8.328, -11.055, 24.241], [-8.333, -9.248, 25.835], [-8.33, -9.206, 22.706], [-9.917, -8.315, 24.279], [-9.915, -6.485, 25.848], [-9.913, -6.486, 22.722], [-11.499, -5.571, 24.281], [-11.499, -3.722, 25.821], [-11.501, -3.764, 22.688], [-6.747, -8.313, 24.285], [-6.744, -6.483, 25.852], [-6.744, -6.487, 22.728], [-8.329, -5.571, 24.284], [-8.331, -3.721, 25.823], [-8.329, -3.766, 22.695], [-9.916, -2.83, 24.243], [-9.917, -0.967, 25.766], [-9.916, -1.032, 22.644], [-6.745, -2.83, 24.245], [-6.745, -0.967, 25.767], [-6.748, -1.036, 22.641], [-8.33, -0.085, 24.184], [-8.329, 1.774, 25.708], [-8.33, 1.718, 22.58], [-5.162, -0.084, 24.181], [-5.161, 1.774, 25.707], [-5.158, 1.72, 22.576], [-3.472, -3.208, 19.224], [-0.104, -0.11, 19.212], [-3.858, -9.395, 19.229], [-0.515, -6.296, 19.207], [-4.257, -15.575, 19.218], [-0.916, -12.49, 19.21], [-4.663, -21.74, 19.213], [-1.299, -18.657, 19.214], [-0.998, -9.629, 19.168], [-3.988, -6.537, 19.163], [-1.397, -15.803, 19.16], [-4.389, -12.719, 19.163], [-1.802, -21.962, 19.162], [-4.775, -18.884, 19.157], [-0.612, -3.435, 19.171], [-3.58, -0.348, 19.158], [-3.318, -0.136, 16.259], [-1.535, -21.752, 16.259], [-3.714, -6.312, 16.259], [-0.346, -3.224, 16.259], [-4.11, -12.488, 16.259], [-0.742, -9.4, 16.259], [-4.506, -18.664, 16.259], [-1.138, -15.576, 16.259], [-0.779, -6.527, 16.278], [-3.751, -3.439, 16.278], [-1.175, -12.703, 16.278], [-4.147, -9.615, 16.278], [-1.572, -18.879, 16.278], [-4.543, -15.791, 16.278], [-0.383, -0.351, 16.278], [-4.939, -21.967, 16.278], [-4.852, -21.888, 13.152], [-1.484, -18.8, 13.152], [-3.664, -3.359, 13.152], [-0.296, -0.271, 13.152], [-4.06, -9.535, 13.152], [-0.692, -6.447, 13.152], [-4.456, -15.712, 13.152], [-1.088, -12.624, 13.152], [-0.729, -3.575, 13.064], [-3.7, -0.487, 13.064], [-1.125, -9.751, 13.064], [-4.097, -6.663, 13.064], [-1.521, -15.927, 13.064], [-4.493, -12.839, 13.064], [-1.918, -22.103, 13.064], [-4.889, -19.015, 13.064], [-4.802, -18.935, 9.949], [-1.434, -15.847, 9.949], [-3.614, -0.407, 9.949], [-1.831, -22.023, 9.949], [-4.01, -6.583, 9.949], [-0.642, -3.495, 9.949], [-4.406, -12.759, 9.949], [-1.038, -9.671, 9.949], [-0.679, -0.622, 9.977], [-5.235, -22.239, 9.977], [-1.075, -6.799, 9.977], [-4.046, -3.71, 9.977], [-1.471, -12.975, 9.977], [-4.443, -9.887, 9.977], [-1.868, -19.151, 9.977], [-4.839, -16.063, 9.977], [-4.752, -15.983, 7.075], [-1.384, -12.895, 7.075], [-5.148, -22.159, 7.075], [-1.78, -19.071, 7.075], [-3.96, -3.631, 7.075], [-0.592, -0.543, 7.075], [-4.356, -9.807, 7.075], [-0.988, -6.719, 7.075], [-2.214, -22.374, 7.001], [-5.185, -19.286, 7.001], [-1.025, -3.846, 7.001], [-3.996, -0.758, 7.001], [-1.421, -10.022, 7.001], [-4.393, -6.934, 7.001], [-1.817, -16.198, 7.001], [-4.789, -13.11, 7.001]]}}], "run_times": ["starting structure from the learned potential PET-MAD, 2 runs (118 to 134 atoms): 55 to 64 s each on 16 vCPUs (AMD EPYC).", "r²SCAN+rVV10 relaxation in our DFT code, 2 runs (118 to 134 atoms): 863 to 2,246 s each on 60 vCPUs (AMD EPYC).", "r²SCAN+rVV10 single point in our DFT code, 2 runs (118 to 134 atoms): 216 to 224 s each on 60 vCPUs (AMD EPYC).", "r²SCAN+rVV10 single points on the whole and its two parts in our DFT code (118 atoms): 244 s on 60 vCPUs (AMD EPYC).", "r²SCAN+rVV10 single points on the whole and its two parts in our DFT code (134 atoms): 185 s on 60 vCPUs (AMD EPYC)."]}